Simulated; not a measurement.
{"formula": "Y6P3TeSe2", "space_group": "C2/m", "property": "Bader charges", "method": {"name": "r²SCAN, with Bader's analysis of the density", "program": "our DFT code", "known_error": "In our tests on over 100 crystals, our DFT code's and VASP's mean charges of an element differed by 0.01 e in the median, and by about 0.3 e at most, in perchlorates, where our DFT code's match a calculation with all the electrons."}, "notes": ["Sites are numbered by element in the order of the structure's list, and are given only where an element's atoms differ by 0.05 e or more.", "A Bader charge is not an oxidation state: in a salt it's usually smaller, and in an alloy it also counts how the atoms share the space.", "Our own script averages the atoms' charges, and gives any maximum of the density on a bond between two like atoms of a non-metal or metalloid to those atoms.", "Electrons between the atoms, as in an electride, count as an atom's unless the density has a maximum there.", "The values leave out spin–orbit coupling."], "values": {"mean_charges_e": {"Y": 1.78, "P": -2.08, "Te": -1.42, "Se": -1.5}, "charges_of_unlike_sites_e": {"Y1": 1.8, "Y2": 1.78, "Y3": 1.75}, "mean_basin_volumes_Å3": {"Y": 15.7, "P": 31.1, "Te": 38.0, "Se": 33.1}}, "structure": {"cell": {"a": 17.971, "b": 4.06, "c": 8.278, "beta": 104.78}, "sites": [["Y", "4i", 0.1619, 0, 0.0953], ["Y", "4i", 0.1759, 0, 0.5723], ["Y", "4i", 0.4954, 0, 0.7743], ["P", "2a", 0, 0, 0], ["P", "4i", 0.3343, 0, 0.6684], ["Te", "2c", 0, 0, 0.5], ["Se", "4i", 0.3323, 0, 0.1659]], "relaxed_in": "r²SCAN", "starting_structure": "a calculated one from the Alexandria database"}, "ground_state": {"method": "r²SCAN", "program": "our DFT code", "energy_above_hull_meV_per_atom": 18, "magnetic_order": "none"}, "run_times": {"this_property": ["Our DFT code, r²SCAN single point with Bader charges (12 atoms, 288 k-points): 16 s on 16 vCPUs (AMD EPYC)."]}}